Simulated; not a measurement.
{"guest": "Sb", "face": "TiN(100)", "about": "Sb in place of N, from the face inwards. That bears on whether it gathers at the face of a growing film of TiN, or is buried in it.", "method": "Plane-wave PAW DFT in VASP 6.6.1, with its usual datasets at 450 eV. rev-vdW-DF2 made the structures, from the proposals of the learned potential PET-MAD. RPBE, BEEF-vdW and r²SCAN+rVV10 are single points on those, with all lengths scaled to each one's own lattice. The face is an ideal one, in a small cell with no other defect, and energies are electronic unless they say otherwise. The slab is Ti48N48, 10.6 Å thick with its lowest 32 atoms held, in a cell of 0.72 nm² by 24.1 Å. Its k-mesh is 3×3 for structures and 4×4 shifted for energies, which are extrapolated from a Gaussian smearing of 0.2 eV, and have a dipole correction. The slab's runs have no spin, and each state was tested for a magnet from one start in rev-vdW-DF2. Against rev-vdW-DF2's, lengths are +1.1% in RPBE, +0.6% in BEEF-vdW, +0.0% in r²SCAN+rVV10. The guest is counted from SbH3 less 3/2 H2, in the gas, and the atom that it replaces from NH3 less 3/2 H2, in the gas, which needn't be in equilibrium with this compound.", "search": "One N atom was replaced in each of 3 of its planes. At each site, PET-MAD relaxed 32 starts up to 1.5 Å off the site, and DFT the lowest one or two that stayed within 2.4 Å of it and left the other atoms on theirs. Any structure in which whole planes of the film had slid was set aside, even if lower, since these values are for the unfaulted film. The guest may be lower between the atoms, on top of the face, or where a neighbour has filled the site, none of which is sought here, and nor is any barrier.", "known_errors": ["Our check against measurements, mostly quoted ones, had only lone atoms in pure metals, with no halogen and only two on a lattice site. It added the interstitials' zero-point energies. For the deepest H's energy against the enthalpy of solution in the bulk, in 14 cases (H), rev-vdW-DF2 was off by a mean 0.11 eV (24% of their mean size), and by 21% in the changes between them, which met our mark. The first figure is 42% in RPBE, 52% in BEEF-vdW and 23% in r²SCAN+rVV10. For the face's state against the deepest, beside the enthalpy of segregation, in 15 cases (C, S, Si and H), rev-vdW-DF2 was off by a mean 0.29 eV (23% of their mean size), and by 56% in the changes between them, which missed our mark. The first figure is 25% in RPBE, 25% in BEEF-vdW and 30% in r²SCAN+rVV10. Those on a lattice site were off by 0.70 eV (50%) and 0.75 eV (79%), against measurements that we had marked beforehand as weak.", "In random samples, the differences between a case's states and tops moved by a mean 0.01 eV (1% of their mean size) and at most 0.10 eV, in 174 cases, with two more k-points each way in rev-vdW-DF2. Lone atoms' formation energies then moved by a mean 0.01 eV (1% of their mean size) and at most 0.14 eV, in 171 cases. The Bader charges' grid wasn't tested.", "Our DFT code, a second code with its own datasets, differed on the energies between states and tops by a mean 0.02 eV (1% of their mean size) and at most 0.14 eV, in 122 cases, and in r²SCAN+rVV10 by a mean 0.02 eV (1% of their mean size) and at most 0.15 eV, in 122 cases. It didn't repeat the formation energies.", "On lattice sites, a larger slab moved those differences in rev-vdW-DF2 by a mean 0.11 eV (13% of their mean size) and at most 0.53 eV, in 18 cases, and the formation energies by a mean 0.09 eV (5% of their mean size) and at most 0.59 eV, in 20 cases.", "Between the atoms, a larger slab moved those differences in rev-vdW-DF2 by a mean 0.08 eV (4% of their mean size) and at most 0.37 eV, in 9 cases, and the formation energies by a mean 0.05 eV (4% of their mean size) and at most 0.20 eV, in 9 cases.", "With three times the starts, on the same potential, 1 of 119 states and 1 of 15 tops were new or over 0.05 eV lower."], "sites": [{"site_under_the_outermost_atoms_Å": 0.0, "the_guest_lies": "beside or over the vacancy, rather than in it", "formation_energy_eV": {"rev-vdW-DF2": -0.68, "RPBE": -0.87, "BEEF-vdW": -0.78, "r²SCAN+rVV10": -0.8, "range": "0.19 eV, 24% of their mean size", "signs": "agree"}, "energy_over_that_at_4.3_Å_eV": {"rev-vdW-DF2": -9.75, "RPBE": -9.46, "BEEF-vdW": -9.59, "r²SCAN+rVV10": -10.36, "range": "0.90 eV, 9% of their mean size", "signs": "agree"}, "in_rev-vdW-DF2": {"move_off_the_site_Å": 1.66, "height_over_the_clean_face's_outermost_atoms_Å": 1.66, "nearest_neighbours_Å": {"Ti": [2.84, 2.84, 2.84, 2.84], "N": [3.46, 3.46, 3.46, 3.46]}, "bader_charge_e": -0.99, "largest_move_of_a_film_atom_Å": 0.15, "it_and_its_neighbours_Å": "Sb 0.00 0.00 1.66; Ti 0.00 2.24 -0.09; Ti -2.24 0.00 -0.09; Ti 2.24 0.00 -0.09; Ti 0.00 -2.24 -0.09; N -2.13 2.13 -0.03; N 2.13 2.13 -0.03; N -2.13 -2.13 -0.03; N 2.13 -2.13 -0.03"}}, {"site_under_the_outermost_atoms_Å": 2.1, "outcome": "No minimum was found with the guest on that site. DFT's starts ended 2 with one of the film's atoms moved by over 1.5 Å."}, {"site_under_the_outermost_atoms_Å": 4.3, "the_guest_lies": "in the site", "formation_energy_eV": {"rev-vdW-DF2": 9.07, "RPBE": 8.59, "BEEF-vdW": 8.8, "r²SCAN+rVV10": 9.56, "range": "0.97 eV, 11% of their mean size", "signs": "agree"}, "in_rev-vdW-DF2": {"move_off_the_site_Å": 0.09, "height_over_the_clean_face's_outermost_atoms_Å": -4.2, "nearest_neighbours_Å": {"Ti": [2.37, 2.37, 2.37, 2.38, 2.4, 2.44]}, "bader_charge_e": -0.67, "largest_move_of_a_film_atom_Å": 0.44, "it_and_its_neighbours_Å": "Sb 0.00 0.00 -4.20; Ti -2.37 0.00 -4.09; Ti 0.00 2.37 -4.09; Ti 0.00 -2.37 -4.09; Ti 2.37 0.00 -4.09; Ti 0.00 0.00 -6.60; Ti 0.00 0.00 -1.76"}}], "doubts": ["Some of these results are doubtful; see the notes after them."], "notes_on_the_results": {"doubts": ["The state at 4.3 Å may be a magnet, as its test with spin gave no usable energy."]}, "run_times": ["a search with the learned potential PET-MAD, 4 runs (96 atoms): 50 to 131 s each on 16 vCPUs (AMD EPYC).", "rev-vdW-DF2 single point on a slab in our DFT code, 3 runs (96 atoms): 68 to 86 s each on 16 vCPUs (AMD EPYC).", "r²SCAN+rVV10 single point on a slab in our DFT code, 3 runs (96 atoms): 172 to 344 s each on 16 vCPUs (AMD EPYC)."]}